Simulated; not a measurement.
{"material": "amorphous Ge₁₃Se₅₁Te₃₆", "family": "infrared chalcogenide glasses", "design": {"base": "Se", "second": "Te", "second_percent": 36, "third": "Ge", "third_percent": 13, "fourth": null, "fourth_percent": 0}, "nominal_atomic_percent": {"Ge": 13.0, "Se": 51.0, "Te": 36.0}, "method": "One cell of this glass, which learned potentials quenched from the melt and DFT then relaxed. One cell's values scatter about the glass's. The melts were cooled under a load, which was chosen to bring six trial glasses near their measured densities. So fast a quench leaves more disorder than a real glass has, and the composition may really crystallise or unmix. VASP then calculated the cells in r²SCAN+rVV10 at one k-point, without spin. A cell counts as relaxed if no force is over 0.15 eV/Å. A learned potential proposes how the ions follow a strain or a field, and directions in which it slides are pinned. That can leave one cell's modulus a fifth too high. The moduli are Voigt's averages, an upper bound. Neighbours are counted within 0.4 Å of the sum of their covalent radii but not across four-membered rings, and their means are over the atoms. The mean bond length averages each kind of bond's median. The formation energy is from the elements' crystals and molecules, whose runs had their own cutoff and k-meshes, with no correction. The electrons' responses are plain r²SCAN's. The spectrum is of independent electrons on a finer mesh, with the empty bands raised by HSE06's shift. Tauc's line is fitted where α is 100,000 to 400,000 per cm. The index is at 1550 nm, from that spectrum alone. The index leaves out the defects' absorption, below the Tauc gap or under 0.25 eV in r²SCAN. A nearly gapless cell's index can be a fifth from the others'.", "check_against_measurements": {"summary": "Against measurements on chalcogenide films and glasses, this method's mean error, and its root-mean-square error in a change, were: density 3% low and 4% (32 cases, and 1 with no value); Young's modulus 14% low and 20% (32 cases); index 7% high and 11% (18 cases); dielectric constant κ 4% high and 24% (8 cases, and 2 with no value); Tauc gap 22% low and 29% (27 cases). Over amorphous materials of all sorts, they were 1% high and 2% for 50 bond lengths, and 1% high and 13% for 53 coordination numbers. Between like materials the Tauc gap did no better than predicting no change. There were too few cases to judge dielectric constant κ. No formation energy or thermal conductivity was compared.", "properties": {"density": {"bar": "met", "least_change_taken_as_resolved": "10%"}, "Young's modulus": {"bar": "missed, with an error in a change of 20%, against a bar of 13% and 44% for predicting no change", "least_change_taken_as_resolved": "22%"}, "refractive index": {"bar": "missed, with an error in a change of 11%, against a bar of 3.5% and 22% for predicting no change", "least_change_taken_as_resolved": "13%"}, "mean bond length": {"bar": "missed, with an error in a change of 2.7% among films, against a bar of 2% and 22% for predicting no change", "least_change_taken_as_resolved": "4%"}, "mean coordination number": {"bar": "missed, with an error in a change of 13% (15% among films), against a bar of 10% and 69% for predicting no change", "least_change_taken_as_resolved": "17%"}}, "failed": {"Tauc gap, between like materials": "an error in a change of 29%, against a bar of 9% and 24% for predicting no change"}}, "atoms_in_the_cell": {"Ge": 13, "Se": 51, "Te": 36}, "density_g_per_cm3": 4.847, "youngs_modulus_gpa": 18.092, "mean_coordination": 2.3, "mean_bond_length_angstrom": 2.528, "formation_energy_ev_per_atom": -0.013, "bulk_modulus_gpa": 14.218, "shear_modulus_gpa": 7.024, "failures": [], "structure_from_the_learned_potential": {"cubic_cell_side_angstrom": 14.854, "positions_angstrom": {"Ge": [[13.319, 13.336, 3.959], [12.125, 12.451, 10.667], [11.052, 11.52, 13.972], [9.748, 9.77, 11.046], [3.285, 6.228, 13.125], [2.871, 1.074, 0.605], [9.095, 1.456, 14.775], [2.503, 9.002, 14.182], [8.682, 13.096, 1.2], [3.413, 12.327, 14.297], [9.885, 12.746, 4.824], [6.024, 14.765, 13.961], [14.538, 5.256, 12.59]], "Se": [[5.991, 7.808, 2.302], [12.28, 0.618, 4.463], [12.024, 11.757, 5.15], [9.86, 11.934, 10.143], [2.46, 6.918, 0.419], [5.084, 11.136, 6.915], [7.518, 4.572, 0.943], [0.578, 12.503, 8.796], [6.552, 11.049, 10.32], [4.036, 10.317, 0.536], [6.86, 4.396, 13.443], [7.477, 9.499, 11.801], [7.382, 2.262, 1.4], [5.499, 0.9, 10.383], [0.488, 10.277, 13.966], [14.215, 7.41, 11.675], [2.716, 9.544, 4.066], [5.211, 12.844, 12.84], [6.296, 1.456, 5.421], [6.522, 14.121, 1.383], [5.695, 6.326, 13.001], [3.136, 8.323, 11.982], [8.687, 11.655, 14.197], [10.445, 14.676, 0.989], [2.988, 0.356, 7.532], [9.948, 0.247, 4.521], [10.673, 9.003, 7.193], [8.788, 12.395, 6.864], [11.008, 8.8, 3.329], [1.967, 4.424, 12.318], [12.232, 13.266, 12.918], [0.533, 13.801, 4.992], [7.996, 0.601, 12.825], [13.135, 3.67, 11.403], [12.66, 14.386, 9.405], [9.585, 3.757, 5.224], [4.51, 5.585, 4.088], [14.733, 8.071, 2.427], [13.768, 5.16, 0.0], [7.529, 4.207, 10.194], [4.33, 1.563, 13.651], [7.241, 6.85, 6.98], [4.56, 5.2, 9.206], [12.081, 10.995, 1.217], [11.361, 9.486, 12.78], [8.612, 11.688, 3.114], [10.5, 3.34, 14.451], [0.755, 1.919, 14.776], [9.837, 4.311, 10.644], [2.82, 13.646, 1.325], [1.687, 11.876, 12.709]], "Te": [[12.544, 2.198, 13.373], [1.227, 5.792, 8.535], [10.77, 0.985, 10.339], [10.048, 6.103, 6.395], [5.169, 9.56, 4.779], [10.071, 6.281, 12.239], [12.88, 5.539, 6.107], [12.285, 3.193, 7.609], [1.312, 3.082, 9.143], [1.106, 4.677, 3.353], [4.167, 2.484, 2.346], [5.671, 3.191, 7.429], [1.776, 9.022, 7.988], [3.644, 14.134, 9.76], [7.277, 4.427, 4.267], [14.033, 1.339, 1.895], [13.234, 7.623, 0.435], [13.41, 3.764, 3.356], [4.587, 9.724, 8.992], [8.262, 9.833, 6.856], [9.055, 1.2, 8.158], [7.937, 7.185, 3.688], [2.228, 2.191, 4.273], [3.587, 4.32, 6.007], [14.623, 1.877, 7.172], [1.044, 11.613, 6.414], [4.388, 14.586, 5.473], [13.201, 8.311, 4.556], [10.192, 6.79, 1.975], [10.305, 7.647, 9.662], [13.954, 10.732, 9.954], [7.09, 14.327, 8.904], [6.689, 6.587, 9.424], [14.014, 12.621, 1.526], [1.659, 7.713, 5.566], [13.531, 6.596, 9.303]]}}, "structure_relaxed_by_dft": {"cubic_cell_side_angstrom": 14.853, "positions_angstrom": {"Ge": [[13.03, 13.415, 4.019], [12.146, 12.572, 10.546], [11.034, 11.679, 13.841], [9.781, 9.849, 10.964], [3.3, 6.267, 13.237], [2.87, 1.114, 0.693], [9.124, 1.538, 14.816], [2.547, 9.05, 14.321], [8.661, 13.11, 1.096], [3.486, 12.358, 14.318], [9.623, 12.7, 4.773], [6.04, 14.825, 13.961], [14.563, 5.3, 12.718]], "Se": [[6.164, 7.904, 2.278], [11.939, 0.682, 4.451], [11.775, 11.829, 5.258], [10.013, 11.86, 9.74], [2.479, 6.943, 0.536], [4.848, 11.054, 6.909], [7.516, 4.635, 0.906], [0.459, 12.661, 8.637], [6.933, 10.48, 9.53], [4.092, 10.39, 0.645], [6.852, 4.359, 13.445], [7.496, 9.706, 11.679], [7.421, 2.335, 1.472], [5.287, 0.836, 10.366], [0.557, 10.38, 14.092], [14.281, 7.47, 11.831], [2.676, 9.39, 4.002], [5.289, 12.857, 12.852], [6.345, 0.896, 5.343], [6.523, 14.156, 1.369], [5.702, 6.303, 12.976], [3.182, 8.391, 12.119], [8.65, 11.753, 14.011], [10.455, 14.671, 0.952], [2.937, 0.334, 7.335], [9.623, 0.22, 4.483], [10.498, 9.024, 7.182], [8.242, 12.232, 6.609], [11.104, 8.976, 3.379], [1.991, 4.452, 12.451], [12.16, 13.441, 12.775], [0.259, 13.932, 5.028], [8.018, 0.711, 12.842], [13.169, 3.778, 11.446], [12.647, 14.545, 9.302], [9.719, 3.706, 5.196], [4.595, 5.667, 4.412], [14.743, 8.258, 2.36], [13.816, 5.119, 0.147], [7.732, 4.135, 10.124], [4.279, 1.574, 13.69], [7.228, 6.698, 6.881], [4.745, 4.883, 9.083], [11.972, 11.056, 1.096], [11.461, 9.667, 12.636], [8.57, 11.603, 2.928], [10.625, 3.371, 14.59], [0.732, 1.98, 0.043], [9.979, 4.362, 10.816], [2.834, 13.667, 1.346], [1.775, 11.847, 12.721]], "Te": [[12.596, 2.218, 13.387], [1.406, 5.913, 8.75], [10.754, 1.124, 10.266], [10.218, 6.094, 6.324], [5.147, 9.604, 4.674], [10.052, 6.406, 12.346], [12.982, 5.588, 6.172], [12.42, 3.289, 7.76], [1.53, 3.169, 9.279], [1.074, 4.649, 3.359], [4.188, 2.495, 2.432], [5.951, 2.598, 7.193], [1.597, 9.124, 7.956], [3.382, 14.173, 9.664], [7.386, 4.45, 4.403], [13.906, 1.351, 1.899], [13.169, 7.566, 0.469], [13.385, 3.725, 3.462], [4.346, 9.508, 8.858], [8.107, 9.589, 6.559], [8.846, 0.756, 8.272], [8.069, 7.143, 3.63], [2.255, 2.303, 4.392], [3.81, 4.271, 6.276], [14.812, 2.095, 7.24], [0.874, 11.711, 6.256], [4.243, 14.179, 5.435], [13.319, 8.41, 4.543], [10.495, 6.948, 1.958], [10.207, 7.628, 9.697], [14.034, 10.863, 9.968], [7.082, 14.0, 9.588], [6.791, 6.438, 9.347], [13.916, 12.566, 1.692], [1.727, 7.622, 5.619], [13.671, 6.59, 9.476]]}}, "run_times": ["melt and quench on a learned NEP in LAMMPS, and an anneal on PET-MAD-S 1.6, 6 runs (100 atoms): 1,336 to 1,431 s each on 4 vCPUs (AMD EPYC).", "r²SCAN+rVV10 relaxation in VASP, 6 runs (100 atoms): 754 to 2,055 s each on 16 vCPUs (AMD EPYC, Intel Xeon).", "r²SCAN response to a field in VASP, 4 runs (100 atoms): 2,480 to 11,367 s each on 16 vCPUs (AMD EPYC, Intel Xeon).", "r²SCAN+rVV10 force constants in VASP, 2 runs (100 atoms): 712 to 726 s each on 16 vCPUs (AMD EPYC, Intel Xeon).", "r²SCAN+rVV10 elastic constants in VASP, 6 runs (100 atoms): 1,032 to 1,551 s each on 16 vCPUs (AMD EPYC, Intel Xeon).", "HSE06 levels in VASP, 4 runs (100 atoms): 237 to 320 s each on 16 vCPUs (AMD EPYC, Intel Xeon).", "r²SCAN optical spectrum in VASP, 4 runs (100 atoms): 794 to 1,422 s each on 16 vCPUs (AMD EPYC)."]}